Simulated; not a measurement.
{"formula": "Sc6TcO12", "space_group": "R-3", "property": "effective masses", "method": {"name": "r²SCAN without spin–orbit coupling or phonons, as the bare bands' conductivity masses, averaged over each edge's carriers at 300 K", "program": "The DFT code and BoltzTraP2 26.3.1"}, "notes": ["A carrier's mass is the harmonic mean over directions.", "The distance to the next band is the least at one k-point, among the states within 0.1 eV of the edge.", "The moments are held in their order, which a real crystal may have lost at 300 K. Another order, even of nearly the same energy, can halve or double a heavy mass.", "The remaining notes are on the crystal's structure and ground state.", "r²SCAN can choose the wrong magnetic order, or give one to a crystal that really has none."], "caution": "Some of these results are doubtful; see the notes after them.", "values": {"electron_mass_mₑ": 7.4, "electron_masses_by_direction_mₑ": {"in the ab plane": 8.2, "along c": 6.2}, "electron_density_of_states_mass_mₑ": 13, "effective_density_of_conduction_states_at_300_K_per_cm3": 1.1e+21, "distance_to_the_next_conduction_band_of_its_spin_eV": 0.0, "hole_mass_mₑ": 34, "hole_masses_by_direction_mₑ": {"in the ab plane": 33, "along c": 36}, "hole_density_of_states_mass_mₑ": 21, "effective_density_of_valence_states_at_300_K_per_cm3": 2.5e+21, "distance_to_the_next_valence_band_of_its_spin_eV": 1.23}, "structure": {"cell": {"a": 9.225, "c": 8.712}, "sites": [["Sc", "18f", 0.0338, 0.2499, 0.6401], ["Tc", "3a", 0, 0, 0], ["O", "18f", 0.0253, 0.1859, 0.8813], ["O", "18f", 0.0249, 0.2173, 0.3949]], "relaxed_in": "r²SCAN", "starting_structure": "a calculated one from the Alexandria database"}, "ground_state": {"method": "r²SCAN", "program": "dft", "energy_above_hull_meV_per_atom": 14, "magnetic_order": "antiferromagnetic", "kind_of_order_is_decided_in_this_method": false}, "notes_on_the_results": {"notes": ["The gap of these bands, 0.49 eV, is well under HSE06's, 1.77, but HSE06 can overstate the gaps of such compounds, so either may be the nearer.", "The real crystal may be a metal, without these band edges.", "The magnetic cell is twice as large as the crystal's primitive cell. That folds the bands, so the next band can be the same one, brought from another wavevector.", "The remaining notes are on the crystal's structure and ground state.", "The magnetic order is undecided, since the lowest states are too close to rank with confidence.", "The gap depends on the order: in r²SCAN and on the same k-points, another state, with a net moment of 1.0 μB per formula unit, has a gap that is 0.17 eV narrower.", "Without a U, the gap in r²SCAN of a compound with moments on an open d shell can be several times too narrow."], "on_the_method": {"known_error": "We have no test on magnets or on bands as narrow as its electrons' and holes', whose masses depend strongly on the functional, and whose real carriers often hop as small polarons."}}, "run_times": {"this_property": ["r²SCAN single point with band energies, 6 runs (38 atoms, 80 k-points, spin-polarised): from 22 s (bands at 1 k-point) to 4.5 min (bands at 320 k-points) on 16 vCPUs (Intel Xeon), summing to 13 min.", "BoltzTraP2, band interpolation and Boltzmann transport (38 atoms, 10 bands, 218 irreducible k-points): 4 s on 4 vCPUs (AMD EPYC).", "Together these used 3.4 vCPU-hours."]}}